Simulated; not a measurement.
{"formula": "Pu2C2Cl", "space_group": "C2/c", "property": "band gap", "method": {"name": "HSE06, without phonons or spin–orbit coupling", "program": "dft", "known_error": "In our tests HSE06 left no gap in two magnets that are measured to have one of about 1 eV or more."}, "notes": ["The calculation keeps the crystal's symmetry, so it could miss a gap that needs orbitals or charges to order, or atoms to pair.", "The remaining notes are on the crystal's structure and ground state.", "A partly filled 5f shell has several states in r²SCAN, and a calculation can end in one that is up to 0.1 eV per atom above the lowest, with another gap and another ranking of the magnetic orders. In our tests, r²SCAN's volumes for metals with moments on plutonium ran from 6% too small to 10% too large.", "The ground state's moments on plutonium are the spins alone, without the orbital moments that spin–orbit coupling brings. The real moments on plutonium, and their order, may be quite different, and in many such metals they vanish.", "DFT can miss strong correlation in the 5f bands of plutonium, so the real states at the Fermi level may be quite different.", "r²SCAN can give a metal moments that are too large, or that the real one lacks, and can choose the wrong order."], "values": {"band_gap_eV": 0.0}, "structure": {"cell": {"a": 14.67, "b": 3.951, "c": 6.351, "beta": 100.99}, "sites": [["Pu", "8f", 0.1482, 0.1813, 0.1495], ["C", "8f", 0.2205, 0.3683, 0.5282], ["Cl", "4e", 0, 0.7018, 0.25]], "relaxed_in": "r²SCAN", "starting_structure": "a calculated one from the Alexandria database"}, "ground_state": {"method": "r²SCAN", "program": "dft", "energy_above_hull_meV_per_atom": 0, "band_gap_eV": 0.0, "band_gap_with_spin_orbit_eV": 0.0, "magnetic_order": "antiferromagnetic"}, "run_times": {"this_property": ["HSE06 single point with band energies, 2 runs (10 atoms, 100 k-points, bands at 6 k-points, spin-polarised): 11 to 38 min each on 16 vCPUs (Intel Xeon).", "PBEsol+U single point, with its SCF unconverged (10 atoms, 15 k-points, spin-polarised): 43 s on 4 vCPUs (Intel Xeon).", "PBEsol+U single point, 3 runs (10 atoms, 15 k-points, spin-polarised): 23 s to 1.7 min each on 4 vCPUs (Intel Xeon), summing to 2.6 min.", "PBEsol+U search for the lowest filling of the orbitals (10 atoms, 15 k-points, spin-polarised, light settings): 3.4 min on 4 vCPUs (Intel Xeon).", "HSE06 single point with band energies, with its SCF unconverged, 4 runs (10 atoms, 100 k-points, bands at 6 k-points, spin-polarised): 96 s to 4.7 min each on 16 vCPUs, summing to 10 min.", "Together these used 16 vCPU-hours."]}}